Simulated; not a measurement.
{"formula": "Li2PaI8", "space_group": "C2/m", "property": "relaxed structure and formation energy", "method": {"name": "r²SCAN+rVV10", "program": "dft", "known_error": "On compounds of Pa to Cm in our tests, with or without rVV10, it missed over 50 measured formation enthalpies by 0.07 to 0.08 eV per atom and 147 volumes by 2.2% on average. Its competing phases and elements may have used any of our builds. Put on one zero, their energies agreed within 0.13 meV per atom in nine of ten, but about one magnetic run in fifty ended in another state."}, "notes": ["A learned potential took the relaxation's first steps, and DFT finished it. No distortion of lower symmetry was looked for, except any that an order of spins or orbitals brings, so the crystal may be unstable against one.", "The values with spin–orbit coupling rest on a further run, with no atom moved. All the others leave it out. With Pa to Cm we haven't tested the coupling's effect on the formation energy against measurement, and it can differ much between functionals and between programs.", "The hull is built from a list of measured and predicted phases of these elements, in the same method. Most of those were relaxed by a learned potential and then loosely by DFT, which in a few left the potential's cell as it was.", "In our tests the cohesive energies of Th to Cm missed by up to 1 eV per atom.", "A label such as I1 counts that element's sites, in the structure's order.", "The formation energy is relative to bcc Li, tetragonal Pa and solid I₂.", "Our list of phases has no other structure of this formula, so none was compared.", "Few compounds of Pa have been made, so a missing competing phase is likelier than usual.", "Protactinium has no stable isotope, so this crystal is radioactive."], "caution": "Some of these results are doubtful; see the notes after them.", "values": {"formation_energy_eV_per_atom": -0.978, "energy_above_hull_meV_per_atom": 89, "cohesive_energy_eV_per_atom": 2.95, "band_gap_eV": 0.0, "states_at_fermi_level_per_eV_per_atom": null, "unenhanced_sommerfeld_coefficient_mJ_per_K2_per_mol_of_atoms": null, "density_g_per_cm3": 4.55, "volume_Å3_per_atom": 41.84, "magnetic_order": "none", "formation_energy_with_spin_orbit_eV_per_atom": -0.981, "band_gap_with_spin_orbit_eV": 0.0, "states_at_fermi_level_with_spin_orbit_per_eV_per_atom": null, "dimensions_of_bonding": 1, "is_polar": false, "nearest_neighbours_Å": {"Li–I": 2.66, "Pa–I": 2.92}, "neighbours": {"Li": "4 I (1 at 2.66, 2 at 2.80 and 1 at 2.86 Å) [LiI₄, with angles of 92, 97, 103 and 129°]", "Pa": "6 I (2 at 2.92 and 4 at 2.95 Å) [PaI₆ octahedron]", "I1": "1 Li at 2.86 Å and 1 Pa at 2.92 Å", "I2": "1 Li at 2.66 Å", "I3": "1 Li at 2.80 Å and 1 Pa at 2.95 Å"}, "shortest_distances_of_other_pairs_Å": {"Li–Pa": 3.78}, "lowest_mixture_of_other_formulas": [{"formula": "LiPaI6", "space_group": "C2", "share_of_atoms": 0.727, "formation_energy_eV_per_atom": -1.126, "structure_is_by_analogy": true}, {"formula": "LiI", "space_group": "Fm-3m", "share_of_atoms": 0.182, "formation_energy_eV_per_atom": -1.365, "structure_is_from": "the Materials Project"}, {"formula": "I2", "share_of_atoms": 0.091}], "energy_above_that_mixture_meV_per_atom": 89}, "structure": {"cell": {"a": 11.996, "b": 11.582, "c": 6.658, "beta": 95.62}, "sites": [["Li", "4i", 0.2593, 0, 0.7194], ["Pa", "2a", 0, 0, 0], ["I", "4i", 0.1981, 0, 0.2934], ["I", "4i", 0.4824, 0, 0.7482], ["I", "8j", 0.1119, 0.1814, 0.782]], "relaxed_in": "r²SCAN+rVV10", "before_relaxation": {"source": "a calculated one from the Alexandria database", "space_group": "C2/m", "cell": {"a": 12.257, "b": 13.003, "c": 6.653, "beta": 94.98}, "sites": [["Li", "4i", 0.2599, 0, 0.7175], ["Pa", "2a", 0, 0, 0], ["I", "4i", 0.195, 0, 0.2922], ["I", "4i", 0.4862, 0, 0.7491], ["I", "8j", 0.1118, 0.1631, 0.7817]]}}, "notes_on_the_results": {"notes": ["Through its 4 I, Li shares an edge with 1 Pa, and a corner with 1 Pa. Through its 6 I, Pa shares edges with 2 Li, and corners with 2 Li.", "The strongest bonds, judged by their lengths, form chains, and the shortest contact between those is I–I at 3.34 Å.", "No moments survive from a start with parallel spins.", "In our runs, under 1% of the halogen-rich crystals that began from a measured structure were metals without moments. So the real crystal may distort, split its valences or take moments, and have a gap, though HSE06 seldom opened one in such a metal's own structure.", "No value is given for the states at the Fermi level or the Sommerfeld coefficient, since the k-mesh may be too coarse for them."]}, "run_times": {"relaxation_and_ground_state": ["The learned potential PET-MAD, first guess at the structure, which DFT may not use (11 atoms): 9 s on 4 vCPUs (AMD EPYC).", "r²SCAN+rVV10 single point, 2 runs (11 atoms): 16 s (48 k-points, light settings) and 33 s (24 k-points, spin-polarised) on 4 vCPUs (Intel Xeon).", "r²SCAN+rVV10 single point (11 atoms, 48 k-points, spin-polarised, light settings): 13 s on 16 vCPUs (Intel Xeon).", "r²SCAN+rVV10 relaxation, 3 runs (11 atoms): from 11 s (96 k-points, 2 steps) to 44 s (216 k-points, 4 steps) on 16 vCPUs (Intel Xeon), summing to 92 s.", "r²SCAN+rVV10 single point with band energies (11 atoms, 108 k-points, bands at 162 k-points): 31 s on 16 vCPUs (Intel Xeon).", "r²SCAN+rVV10 single point with density of states (11 atoms, 50 k-points, 400-point k-mesh for the density of states): 20 s on 16 vCPUs (Intel Xeon).", "r²SCAN+rVV10+SOC single point with density of states (11 atoms, 50 k-points, 400-point k-mesh for the density of states): 71 s on 16 vCPUs (Intel Xeon).", "Together these used 64 vCPU-minutes."]}}